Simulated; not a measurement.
{"formula": "AgCuAl2S4", "space_group": "I-42m", "property": "surface energy and band edges", "of": {"face": "(0 0 1)", "terminations": ["Ag (out of AgCu), with 2 S at 1.51 Å beneath it as cut", "Cu (out of AgCu), with 2 S at 1.51 Å beneath it as cut"]}, "method": {"name": "r²SCAN on a slab, with HSE06 for the band edges that are marked so", "program": "dft", "known_error": "In our tests on ten faces, ionisation energies were on average 0.4 eV off in HSE06 and 0.8 in r²SCAN, and up to 1.1 and 1.7 too low (MgO), and seven faces' affinities 0.3 and 0.4 eV off on average, and up to 0.9 and 1.2; the surface energy is untested."}, "notes": ["The cut shares one plane's atoms unevenly between the two sides, and a face that ends in a whole plane can have very different values.", "The cut breaks 7.1 Ag–S (2.51 Å) and 7.1 Cu–S (2.31 Å) bonds per nm², for the two new faces together.", "The slab's two sides differ, so its energy and stress are their means, and any pair of numbers is in the order of the terminations.", "The slab is bare and stoichiometric. A learned potential (PET-OMat) chose its cut and starting positions, from which r²SCAN relaxed it, with its middle held. A reconstruction may have been missed.", "The remaining notes are on the crystal's structure and ground state.", "r²SCAN puts Cu's and Ag's filled d levels too high, so such a compound's gap is typically 0.6 to 1.1 eV too narrow, and can close."], "caution": "Some of these results are doubtful; see the notes after them.", "values": {"mean_surface_energy_J_per_m2": 0.46, "ionisation_energy_eV": [4.51, 5.06], "electron_affinity_eV": [2.69, 3.24], "ionisation_energy_hse06_eV": [5.08, 5.65], "electron_affinity_hse06_eV": [2.5, 3.07], "mean_tensile_surface_stress_averaged_over_directions_N_per_m": -0.3, "outer_atoms_move_out_from_slab_middle_A": [{"Ag": -0.81}, {"Cu": -1.17}]}, "structure": {"cell": {"a": 5.307, "c": 11.192}, "sites": [["Ag", "2a", 0, 0, 0], ["Cu", "2b", 0, 0, 0.5], ["Al", "4d", 0, 0.5, 0.25], ["S", "8i", 0.2329, 0.2329, 0.3651]], "relaxed_in": "r²SCAN", "starting_structure": "a calculated one from the Alexandria database", "slab": {"atoms": 32, "thickness_A": 22.4, "surface_cell": {"a": 5.31, "b": 5.31, "gamma": 90.0}}}, "ground_state": {"method": "r²SCAN", "program": "dft", "energy_above_hull_meV_per_atom": 39, "magnetic_order": "none"}, "notes_on_the_results": {"notes": ["Relaxing moves Cu atoms by up to 1.2 Å, so the values are of a face that has rearranged, and may no longer end as it was cut."]}, "run_times": {"this_property": ["The learned potential PET-OMat, first guess at the structure, which DFT may not use (8 atoms): 7 s on 4 vCPUs (AMD EPYC).", "The learned potential PET-OMat, screening and relaxations of candidate slabs, 3 runs (at most 128 atoms): from 58 s (1 face) to 5.0 min (12 faces) on 16 vCPUs, summing to 7.3 min.", "r²SCAN single point, 11 runs: from 9 s (8 atoms, 80 k-points) to 2.1 min (8 atoms, 1,452 k-points) on 4 vCPUs (AMD EPYC), summing to 5.7 min.", "r²SCAN single point, 11 runs (cell with vacuum): from 18 s (64 atoms, 3 k-points) to 91 s (48 atoms, 66 k-points) on 16 vCPUs (AMD EPYC), summing to 7.2 min.", "r²SCAN relaxation in a fixed cell, 8 runs (cell with vacuum): from 16 s (24 atoms, 16 k-points, 5 steps) to 72 s (72 atoms, 8 k-points, 6 steps) on 16 vCPUs (AMD EPYC), summing to 5.9 min.", "r²SCAN single point with band energies, 4 runs (cell with vacuum): from 31 s (32 atoms, 16 k-points, bands at 24 k-points) to 2.5 min (96 atoms, 8 k-points, bands at 13 k-points) on 16 vCPUs (AMD EPYC), summing to 7.2 min.", "r²SCAN single point with band energies (8 atoms, 75 k-points, bands at 1 k-point): 7 s on 4 vCPUs (AMD EPYC).", "HSE06 single point with band energies (8 atoms, 75 k-points, bands at 2 k-points): 6 s on 16 vCPUs (AMD EPYC).", "HSE06 single point, 4 runs (cell with vacuum): from 26 s (24 atoms, 9 k-points) to 2.2 min (64 atoms, 4 k-points) on 16 vCPUs (AMD EPYC), summing to 6.0 min.", "Together these used 9.4 vCPU-hours.", "These runs were for 5 cuts of its faces together."]}}